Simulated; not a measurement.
{"formula": "Al3RhS6", "space_group": "R-3", "property": "Bader charges", "method": {"name": "r²SCAN, with Bader's analysis of the density", "program": "our DFT code", "known_error": "In our tests on over 100 crystals, our DFT code's and VASP's mean charges of an element differed by 0.01 e in the median, and by about 0.3 e at most, in perchlorates, where our DFT code's match a calculation with all the electrons."}, "notes": ["A Bader charge is not an oxidation state: in a salt it's usually smaller, and in an alloy it also counts how the atoms share the space.", "Our own script averages the atoms' charges, and gives any maximum of the density on a bond between two like atoms of a non-metal or metalloid to those atoms.", "The remaining notes are on the crystal's structure and ground state.", "The gap in r²SCAN is typically 20 to 30% too narrow, by our tests."], "values": {"mean_charges_e": {"Al": 2.37, "Rh": 0.67, "S": -1.3}, "mean_basin_volumes_Å3": {"Al": 4.6, "Rh": 14.2, "S": 24.6}}, "structure": {"cell": {"a": 6.007, "c": 16.823}, "sites": [["Al", "3a", 0, 0, 0], ["Al", "6c", 0, 0, 0.3194], ["Rh", "3b", 0, 0, 0.5], ["S", "18f", 0.0122, 0.3204, 0.5883]], "relaxed_in": "r²SCAN", "starting_structure": "a calculated one from the Alexandria database"}, "ground_state": {"method": "r²SCAN", "program": "our DFT code", "energy_above_hull_meV_per_atom": 81, "magnetic_order": "none"}, "run_times": {"this_property": ["Our DFT code, r²SCAN single point with Bader charges (10 atoms, 6×6×6 k-mesh): 15 s on 4 vCPUs (AMD EPYC)."]}}